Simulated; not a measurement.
{"formula": "NaBa2YTe4", "space_group": "P2/m", "property": "refractive index and optical absorption", "method": {"name": "r²SCAN+rVV10 by independent particles, moved to HSE06's gap, without excitons, local fields, phonons or spin–orbit coupling", "program": "dft", "known_error": "In our tests on 54 crystals with direct gaps over 1.2 eV, it missed the refractive index measured below the gap by 3% on average, while Abbe numbers were about a quarter too high, and absorption near the edge was often only half the measured."}, "notes": ["If p, d or f levels of Te form a band edge, spin–orbit coupling mixes them, which can brighten a weak or forbidden transition, though not one that parity forbids, and can shrink the spread between polarisations.", "The onsets share the error of HSE06's gap. In our tests on 150 semiconductors to which it gave 1 to 4 eV, HSE06 missed the measured gap by 0.3 eV on average, and was up to about 1 eV too narrow in ionic ones.", "The remaining notes are on the crystal's structure and ground state.", "Without spin–orbit coupling, a narrow gap in r²SCAN+rVV10 of a compound of Sb, Te, Hg or Tl can be too wide as well as too narrow.", "With spin–orbit coupling a gap in r²SCAN+rVV10 is usually too narrow, so it needn't be nearer the real one than the gap without."], "caution": "Some of these results are doubtful; see the notes after them.", "structure": {"cell": {"a": 8.093, "b": 4.689, "c": 8.14, "beta": 108.8}, "sites": [["Na", "1a", 0, 0, 0], ["Ba", "1e", 0.5, 0.5, 0], ["Ba", "1g", 0.5, 0, 0.5], ["Y", "1f", 0, 0.5, 0.5], ["Te", "2m", 0.2176, 0, 0.7324], ["Te", "2n", 0.2223, 0.5, 0.2533]], "relaxed_in": "r²SCAN+rVV10", "starting_structure": "a calculated one from the Alexandria database"}, "values": {"refractive_index_at_long_wavelengths": 2.52, "electronic_permittivity": 6.33, "refractive_index_at_589_nm": 2.86, "refractive_index_at_589_nm_by_polarisation": {"at 39° from c": 2.78, "along b": 2.83, "at 20° from a": 2.97}, "birefringence_at_long_wavelengths": 0.094, "birefringence_at_589_nm": 0.191, "abbe_number": null, "onset_of_direct_absorption_at_1_per_μm_eV": 2.43, "onset_above_band_gap_eV": 0.91, "onset_of_direct_absorption_at_10_per_μm_eV": 2.61, "direct_absorption_at_589_nm_per_μm": 0.18, "efficiency_of_an_ideal_solar_cell_0.5_μm_thick_by_direct_absorption_percent": 10.7}, "ground_state": {"method": "r²SCAN+rVV10", "program": "dft", "energy_above_hull_meV_per_atom": 67, "magnetic_order": "none"}, "notes_on_the_results": {"notes": ["Every transition is moved up by 0.37 eV, which makes the least direct gap 1.52 eV, as in HSE06. That is also its band gap.", "The transition across r²SCAN+rVV10's least direct gap, at Γ, is forbidden or nearly so: its Kane energy 2|p|²/m is under 0.01 eV. The first transition at that point whose mean Kane energy is 1 eV or more lies 0.99 eV higher.", "Direct absorption that is under 1 per μm, but can still matter in a thick piece, begins at the least direct gap of 1.52 eV.", "Some polarisation reaches 1 per μm at 2.23 eV, and at 2.45 eV all of them do, a spread of 0.23 eV. The first polarisation lies along b and the last at 3° from c, 90° apart. In between, the strongest absorption falls back to 1.5 per μm, at 2.44 eV.", "Up to 9 eV, the mean ε₂, smoothed by 0.1 eV, has a peak of 8.0 at 6.2 eV.", "Light of 589 nm lies above the direct gap, so the index there is the real part of a complex one, which we haven't tested and which can change fast with the wavelength. The mean index rises by 0.5679 from 656 to 486 nm, for an Abbe number of 3.3, which doesn't count, since the crystal absorbs at or near those wavelengths.", "Sunlight (AM1.5G) offers 28.4 mA/cm² above the band gap of 1.52 eV, of which a film 500 nm thick on a mirror, with no reflection at its front, absorbs 9.8. With only the radiative loss of a perfect absorber with that gap, a film's efficiency would be 10.7%.", "Spin–orbit coupling, which is left out, narrows the least direct gap by 0.30 eV, and may move the onsets by as much. The absorption at 589 nm could then be much stronger. A solar cell's efficiency could be far from this one."]}, "run_times": {"this_property": ["HSE06 single point with band energies (8 atoms, 54 k-points, bands at 6 k-points): 85 s on 16 vCPUs (Intel Xeon).", "r²SCAN+rVV10 single point with independent-particle optics (8 atoms, 54 k-points, 117 bands, k·p interpolation between the k-points): 58 s on 4 vCPUs (Intel Xeon).", "r²SCAN+rVV10 single point with independent-particle optics (8 atoms, 54 k-points, 1 k-point for the optics, 30 empty bands): 29 s on 4 vCPUs (Intel Xeon).", "Together these used 28 vCPU-minutes."]}}